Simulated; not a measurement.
{"formula": "Nd4Ni3O8", "space_group": "I4/mmm", "property": "surface energy and band edges", "of": {"face": "(0 0 1)", "terminations": ["half a plane of NiO2, with Nd at 1.66 Å beneath it as cut", "half a plane of NiO2, with Nd at 1.66 Å beneath it as cut"]}, "method": {"name": "r²SCAN+U (U = 2.4 eV on Ni) on a slab", "program": "our DFT code", "known_error": "Magnets with a gap are untested, and on ten faces of other crystals ionisation energies were on average 0.8 eV too low in r²SCAN and 0.4 eV off in HSE06, and up to 1.7 and 1.1 too low. No slab in those tests had a U."}, "notes": ["The slab was started in the crystal's magnetic order, and no other was tried at the face.", "The band edges are the crystal's own, and leave out the face's states in the gap, which either side may hold.", "The moments are sizes, for each element's outermost atoms, however deep those lie. Each is within a sphere whose radius is about 0.4 of its atom's shortest bond, so a change in that bond at the face changes the value by that alone.", "The cut leaves half of one plane on each side, and a face that ends in a whole plane can have very different values.", "The cut breaks 25.2 Nd–O (2.59 Å) and 12.6 Ni–O (1.99 Å) bonds per nm², for the two new faces together.", "The slab's two sides end in the same planes, but their atoms may lie differently, so its energy and stress are their means, and any pair of numbers has one for each.", "The band edges leave out the 4f levels of Nd, which may really lie in the gap and set the ionisation energy or the affinity.", "The slab is bare and stoichiometric. A learned potential (PET-OMat) chose its cut and starting positions, from which r²SCAN+U relaxed it, with its middle held. A reconstruction may have been missed.", "The remaining notes are on the crystal's structure and ground state.", "Nd is calculated as trivalent, with its 4f electrons held in the core, so their moment and levels are left out. Its PAW file is pslibrary's, regenerated with an added f projector that was set by agreement with VASP.", "In our tests on oxides, the gap in r²SCAN with a U missed measured ones by 0.5 eV on average, and was about as often too wide as too narrow.", "r²SCAN+U can choose the wrong magnetic order, or give one to a crystal that really has none."], "caution": "Some of these results are doubtful; see the notes after them.", "structure": {"cell": {"a": 3.981, "c": 25.025}, "sites": [["Nd", "4e", 0, 0, 0.2987], ["Nd", "4e", 0, 0, 0.4337], ["Ni", "2a", 0, 0, 0], ["Ni", "4e", 0, 0, 0.1192], ["O", "4c", 0, 0.5, 0], ["O", "4d", 0, 0.5, 0.25], ["O", "8g", 0, 0.5, 0.1255]], "relaxed_in": "r²SCAN+U (U = 2.4 eV on Ni)", "starting_structure": "a measured one from the Crystallography Open Database", "slab": {"atoms": 60, "thickness_A": 25.0, "surface_cell": {"a": 5.63, "b": 5.63, "gamma": 90.0}}}, "values": {"mean_surface_energy_J_per_m2": 1.36, "ionisation_energy_eV": [5.14, 5.03], "electron_affinity_eV": [4.15, 4.03], "empty_surface_states_below_conduction_bottom_eV": 0.19, "mean_tensile_surface_stress_averaged_over_directions_N_per_m": 0.3, "outer_atoms_move_out_from_slab_middle_A": [{"O": -0.34, "Ni": -0.09}, {"Ni": -0.22, "O": -0.35}], "moment_within_spheres_of_topmost_atoms_μB": [{"Ni": 0.88}, {"Ni": 0.93}], "their_moment_within_spheres_in_the_crystal_μB": [{"Ni": 1.38}, {"Ni": 1.38}]}, "ground_state": {"method": "r²SCAN+U", "program": "our DFT code", "energy_above_hull_meV_per_atom": 134, "magnetic_order_without_4f_moments": "antiferromagnetic"}, "notes_on_the_results": {"notes": ["A calculation of the band edges in HSE06 failed, since the slab's spins changed in one of its runs.", "In the slab's middle, the orbitals that have a U started from the crystal's own filling. Near its faces they went on from a thinner slab's, which had started from that too. The free atoms were slightly shaken. Some or all of the outer Ni ions ended in another filling than the crystal's. The outer ions' other fillings weren't searched, and one may lie lower.", "Another cut of this face, which the learned potential puts about as low or lower, wasn't calculated to the end or failed a check.", "The remaining notes are on the crystal's structure and ground state.", "The lowest calculated mixture of competing phases rests on the fitted energy of Ni, with which that metal's compounds are usually off by 0.1 eV for each of its atoms, and seldom by over 0.3. Alloys and other metal-rich compounds of Ni are left out in r²SCAN+U, and one of them might lower the mixture."]}, "run_times": {"this_property": ["The learned potential PET-OMat, first guess at the structure, which DFT may not use (30 atoms): 10 s on 4 vCPUs (Intel Xeon).", "The learned potential PET-OMat, screening and relaxations of candidate slabs, 6 runs: from 9 s (at most 96 atoms) to 3.7 min (at most 200 atoms, 5 faces) on 16 vCPUs, summing to 13 min.", "Our DFT code, r²SCAN+U single point, 30 runs (spin-polarised): from 25 s (30 atoms, 75 k-points) to 35 min (180 atoms, 8 k-points, cell with vacuum) on 16 vCPUs, summing to 3.8 h.", "Our DFT code, r²SCAN+U single point, 3 runs (spin-polarised, cell with vacuum): from 33 min (150 atoms, 35 k-points) to 3.0 h (180 atoms, 28 k-points) on 32 vCPUs (AMD EPYC), summing to 4.1 h.", "Our DFT code, r²SCAN+U relaxation in a fixed cell, 13 runs (spin-polarised): from 90 s (30 atoms, 75 k-points, 7 steps) to 31 min (120 atoms, 6 k-points, cell with vacuum, 10 steps) on 16 vCPUs, summing to 2.1 h.", "Our DFT code, r²SCAN+U relaxation in a fixed cell, 2 runs (180 atoms, 6 k-points, spin-polarised, cell with vacuum): 8.9 min (7 steps) and 16 min (10 steps) on 32 vCPUs (AMD EPYC).", "Our DFT code, r²SCAN+U single point with band energies, 7 runs (spin-polarised): from 17 s (30 atoms, 60 k-points, bands at 1 k-point) to 29 min (180 atoms, 8 k-points, bands at 17 k-points, cell with vacuum) on 16 vCPUs (AMD EPYC), summing to 2.0 h.", "Our DFT code, r²SCAN+U single point with band energies (30 atoms, 20 k-points, bands at 1 k-point, spin-polarised): 35 s on 4 vCPUs (AMD EPYC).", "Our DFT code, HSE06 single point with band energies (30 atoms, 20 k-points, bands at 2 k-points, spin-polarised): 13 min on 16 vCPUs (AMD EPYC).", "Our DFT code, HSE06 single point, with its SCF unconverged, 10 runs (spin-polarised, cell with vacuum): from 28 min to 2.8 h (both of those: 90 atoms, 6 k-points) on 32 vCPUs, summing to 9.7 h.", "Our DFT code, HSE06 single point (30 atoms, 9 k-points, spin-polarised, cell with vacuum): 16 min on 16 vCPUs (AMD EPYC).", "Together these used 592 vCPU-hours.", "These runs were for 8 cuts of its faces together."]}}